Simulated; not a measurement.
{"series": "Interstitial Ag at the 90° Shockley partial (single period) in diamond-cubic elements", "what_changes": "the host", "about": "These values are gathered from the members' own records, and the series may have further members that aren't given here. A pair of members is compared in the methods that have both. The methods disagree on it if two put it in opposite orders, each by more than any stated margin, and it's otherwise too close to tell if one is within that margin. Signs are counted likewise. A percentage is null where the mean size is within the margin. Agreement between methods doesn't show that they're right.", "quantities": [{"quantity": "the binding energy at the best place found, with the Fermi level at mid-gap unless a note says otherwise, in eV (positive for attraction)", "methods_and_checks": ["Plane-wave PAW DFT, on periodic arrays of dislocations 1 to 4 nm apart. r²SCAN relaxed the structures, and the other methods are single points. This kind of calculation missed its small check against measurements. In Si, r²SCAN binds neutral O 44% and neutral B 90% more strongly than measured, and neutral Au 53% more weakly, though measurements average over sites. A weaker check of sites, mostly against images of nitride alloys, passed with 9 of 10: in eight cases in GaN, AlN and diamond (four from one experiment) r²SCAN puts the solute on the observed side of the core, as its size alone would, and in GaN it picks the dislocation that gathers more Al, but not the one that gathers more Mg. Binding energies in other hosts, and the charge levels, are unchecked."], "members": [{"member": "Si", "note": "Its charge is +1 at the core and +1 in the perfect crystal. Its record lists doubts.", "r²SCAN": 0.99, "HSE06": 1.0, "dielectric-dependent r²SCAN hybrid": 0.99}, {"member": "Ge", "note": "Its charge is +1 at the core and +1 in the perfect crystal. Its record lists doubts.", "r²SCAN": 1.27, "HSE06": 1.24, "dielectric-dependent r²SCAN hybrid": 1.26}], "agreement": {"margin": 0.03, "all methods": {"on_each_member's_sign": {"agree": 2, "disagree": 0}, "on_each_pair's_order": {"agree": 1, "disagree": 0}}, "HSE06 against r²SCAN": {"on_each_member's_sign": {"agree": 2, "disagree": 0}, "on_each_pair's_order": {"agree": 1, "disagree": 0}, "mean_difference": -0.01, "mean_absolute_difference_as_percent_of_the_mean_size": 1.8, "mean_absolute_difference_in_changes_between_members_as_percent_of_their_mean_size": 14.3}, "dielectric-dependent r²SCAN hybrid against r²SCAN": {"on_each_member's_sign": {"agree": 2, "disagree": 0}, "on_each_pair's_order": {"agree": 1, "disagree": 0}, "mean_difference": -0.005, "mean_absolute_difference_as_percent_of_the_mean_size": 0.4, "mean_absolute_difference_in_changes_between_members_as_percent_of_their_mean_size": 3.6}}}]}